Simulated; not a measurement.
{"formula": "AgHg2AlS4", "space_group": "I-42m", "property": "point defect", "of": {"defect": "Ag vacancy"}, "method": {"name": "r²SCAN supercell at one k-point, searched from several starting structures in PBEsol, corrected for its size, and set against HSE06's band edges", "program": "VASP 6.6.1, with our DFT code for the band edges and the permittivity, and pydefect 0.10.1 for the correction", "known_error": "This sort of defect wasn't checked systematically, but donors' levels deeper than 0.1 eV were 0.4 eV from measured ones on average, and anion vacancies' 0.6 eV; formation energies were 0.5 eV off for Schottky and Frenkel pairs, nearly all in halides, and a like calculation of neutral oxygen vacancies was 0.8 eV off."}, "notes": ["Charges from +1 to −1 were calculated, in a supercell of 48 atoms whose images lie 10.8 Å apart. There, at one mean-value k-point, away from Γ, VASP relaxed eight defect structures with PBEsol, and then, with r²SCAN, the best at each charge that the defect held. A relaxation stops, often at its first step in the second functional, once it is predicted to gain under 4 meV more in the first or 8 meV in the second, and that gain is counted. One that runs out of steps may have up to 50 meV left. The size correction (after Kumagai and Oba) uses a static permittivity of 12.3 to 17.8 by axis.", "Only the nearest neighbours are listed, so longer bonds may be left out.", "The remaining notes are on the crystal's structure and ground state.", "r²SCAN puts Cu's and Ag's filled d levels too high, so such a compound's gap is typically 0.6 to 1.1 eV too narrow, and can close."], "caution": "Some of these results are doubtful; see the notes after them.", "structure": {"cell": {"a": 5.837, "c": 11.056}, "sites": [["Ag", "2a", 0, 0, 0], ["Hg", "4d", 0, 0.5, 0.25], ["Al", "2b", 0, 0, 0.5], ["S", "8i", 0.2283, 0.2283, 0.3865]], "relaxed_in": "r²SCAN", "starting_structure": "a calculated one, made by putting other elements into a structure from the Materials Project or the Crystallography Open Database and relaxing it with the learned potential PET-OMat"}, "values": {"host_band_gap_eV": 1.57, "stable_charges": [1, -1], "further_charges_may_be_stable": true, "transition_levels": [{"charges": "+1/-1", "above_valence_band_eV": 0.35, "below_conduction_band_eV": 1.22}], "formation_energy_with_fermi_level_at_valence_band_top_eV": {"+1": 0.54, "-1": 1.24}, "formation_energy_with_fermi_level_in_mid_gap_eV": 0.45, "growth_for_these_energies": {"favours_the_defect": "most", "chemical_potentials_from_elements_at_0_K_eV": {"Ag": -0.43}, "in_equilibrium_with": ["the phases into which the crystal would decompose, in its place", "elemental S", "solid HgS from the Materials Project", "solid AgAlS₂ from the Materials Project", "solid HgAl₂S₄ from the Materials Project"]}, "opposite_growth": {"chemical_potentials_from_elements_at_0_K_eV": {"Ag": 0.0}, "in_equilibrium_with": ["the phases into which the crystal would decompose, in its place", "elemental Ag"], "adds_to_formation_energy_eV": 0.43}}, "ground_state": {"method": "r²SCAN", "program": "our DFT code", "energy_above_hull_meV_per_atom": 22, "magnetic_order": "none"}, "notes_on_the_results": {"notes": ["Aligned by the mean electrostatic potential, HSE06's valence-band top lies 0.49 eV below r²SCAN's, and its conduction-band bottom 0.21 eV above r²SCAN's, whose gap is 0.86 eV with the supercell's settings. These values leave out spin–orbit coupling, which narrows the ground state's gap by 0.03 eV. Unless it is said below, a deep level stays put while those edges move, so its depth changes by that edge's shift.", "The level (+1/−1) takes more than one electron at once (negative U), and there the charge 0 lies 0.28 eV higher by a hydrogen-like estimate.", "At a charge of −1, its 4 nearest S (at first 2.57 Å away) move about 0.15 Å inwards. At a charge of +1, one S atom nearby moves 1.0 Å, and then has 1 S at 2.11 Å and 1 Al at 2.37 Å, while one other S atom moves 0.9 Å.", "These energies put the crystal 22 meV per atom above its competing phases of other formulas, which is within the functional's error, so it is taken as level with them, which narrows the chemical potentials' range or fixes them.", "With the Fermi level at the valence-band top, Hg on Ag's site and a distant vacancy of Hg together cost 0.6 eV less, so there this vacancy may turn into such a pair.", "With the Fermi level less than 0.33 eV below the conduction-band bottom its energy is below zero, so it would form until it had pushed the Fermi level back."]}, "run_times": {"this_property": ["Our DFT code, HSE06 single point with band energies (8 atoms, 75 k-points, bands at 2 k-points): 39 s on 16 vCPUs (AMD EPYC).", "Our DFT code, r²SCAN single point with band energies (8 atoms, 5×5×5 k-mesh, bands at 4 k-points): 10 s on 4 vCPUs (AMD EPYC).", "Our DFT code, r²SCAN DFPT Γ-point phonons, permittivity and Born charges with their ground state (8 atoms, 147 k-points, 8×8×8 k-mesh for the density and further k-points of its own for the field's response): 38 s on 16 vCPUs (AMD EPYC).", "Our DFT code, r²SCAN DFPT Γ-point phonons with their ground state (8 atoms, 432 k-points): 45 s on 16 vCPUs (AMD EPYC).", "pydefect, finite-size charge corrections, 7 runs: 2 to 5 s each on 4 vCPUs, summing to 18 s.", "Its runs, timed or not, include those on the perfect crystal, and any on an element, but not those behind its hull of competing phases."]}}